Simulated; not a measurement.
{"formula": "Rb2Mg3NbF12", "space_group": "R-3m", "property": "refractive index and optical absorption", "method": {"name": "r²SCAN by independent particles, moved to HSE06's gap, without excitons, local fields, phonons or spin–orbit coupling", "program": "dft", "known_error": "We have no test on magnets, and in our tests on 54 other crystals with direct gaps over 1.2 eV, it missed the refractive index measured below the gap by 3% on average."}, "notes": ["The onsets share the error of HSE06's gap. In our one test on a magnet of a 4d or 5d metal HSE06's gap was about 2 eV wider than the measured one, and in 44 magnetic insulators of 3d metals it missed by 0.7 eV on average.", "Coordinates of k are in the reciprocal axes of the conventional cell.", "The remaining notes are on the crystal's structure and ground state.", "r²SCAN can choose the wrong magnetic order, or give one to a crystal that really has none."], "caution": "Some of these results are doubtful; see the notes after them.", "structure": {"cell": {"a": 7.288, "c": 18.198}, "sites": [["Rb", "6c", 0, 0, 0.4024], ["Mg", "9d", 0.5, 0, 0.5], ["Nb", "3a", 0, 0, 0], ["F", "18h", 0.1296, 0.8704, 0.182], ["F", "18h", 0.1354, 0.8646, 0.9448]], "relaxed_in": "r²SCAN", "starting_structure": "a calculated one from the Alexandria database"}, "values": {"refractive_index_at_long_wavelengths": 1.42, "electronic_permittivity": 2.01, "refractive_index_at_589_nm": 1.43, "birefringence_at_long_wavelengths": 0.001, "birefringence_at_589_nm": 0.001, "abbe_number": null, "onset_of_direct_absorption_at_1_per_μm_eV": 6.63, "onset_above_band_gap_eV": 4.02, "onset_of_direct_absorption_at_10_per_μm_eV": 8.49, "direct_absorption_at_589_nm_per_μm": 0, "efficiency_of_an_ideal_solar_cell_0.5_μm_thick_by_direct_absorption_percent": 0.1}, "ground_state": {"method": "r²SCAN", "program": "dft", "energy_above_hull_meV_per_atom": 59, "magnetic_order": "ferromagnetic", "kind_of_order_is_decided_in_this_method": false}, "notes_on_the_results": {"notes": ["Every transition is moved up by 1.52 eV, which makes the least direct gap 2.62 eV, as in HSE06. That is also its band gap.", "The transition across r²SCAN's least direct gap, at the zone-boundary point k = (0, 0.5, 1), is forbidden or nearly so: its Kane energy 2|p|²/m is under 0.01 eV. No transition at that point up to 3.0 eV higher has a mean Kane energy of 1 eV.", "Direct absorption that is under 1 per μm, but can still matter in a thick piece, begins at the least direct gap of 2.62 eV.", "The polarisations' onsets lie close together: their spread, from where one reaches 1 per μm to where all do, is 0.02 eV.", "Up to 10 eV, the mean ε₂, smoothed by 0.1 eV, has peaks of 0.20 at 7.3 eV, 1.2 at 8.9 eV and 0.85 at 9.9 eV.", "The mean index rises by 0.0064 from 656 to 486 nm, for an Abbe number of 66.9, which doesn't count, since the crystal absorbs at or near those wavelengths.", "Sunlight (AM1.5G) offers 4.8 mA/cm² above the band gap of 2.62 eV, of which a film 500 nm thick on a mirror, with no reflection at its front, absorbs 0.1. With only the radiative loss of a perfect absorber with that gap, a film's efficiency would be 0.1%. That is as uncertain as the absorption near the edge.", "The shift exceeds the gap that it corrects, so the strength of the absorption near the edge is uncertain. Where that absorption is strong, the index is uncertain too, even at long wavelengths. In a magnet one shift for all transitions is crude, and those within an ion's own shell, which colour many such crystals, are missing.", "The remaining notes are on the crystal's structure and ground state.", "The magnetic order is undecided, since the lowest states are too close to rank with confidence. The spins lie 7.3 Å or more apart and hardly couple, so they would be paramagnetic at all but the lowest temperatures.", "Without a U, the gap in r²SCAN of a compound with moments on an open d shell can be several times too narrow."]}, "run_times": {"this_property": ["HSE06 single point with band energies (18 atoms, 3×3×3 k-mesh, bands at 4 k-points, spin-polarised): 68 s on 16 vCPUs (Intel Xeon).", "r²SCAN single point with independent-particle optics (18 atoms, 200 k-points, 136 bands, k·p interpolation between the k-points, spin-polarised): 28 s on 16 vCPUs (AMD EPYC).", "r²SCAN single point with independent-particle optics (18 atoms, 200 k-points, 1 k-point for the optics, 29 empty bands, spin-polarised): 14 s on 16 vCPUs (AMD EPYC).", "Together these used 29 vCPU-minutes."]}}